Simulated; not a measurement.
{"reaction": "Hf(NMe2)3(Me-amd) → Hf(NMe2)2(Me-amd) + NMe2", "what": "Loss of NMe2 from (N,N'-dimethylacetamidinato)tris(dimethylamido)hafnium as a radical, in the gas", "ligands": {"NMe2": "dimethylamido", "Me-amd": "N,N'-dimethylacetamidinato"}, "about": "Each species is calculated as one uncharged molecule in vacuum, in its lowest form found, whatever its form in a real solid, liquid or vapour. Molecules are chosen to fill series, and some have never been made.", "series": ["Loss of NMe2 from M(NMe2)3(Me-amd) as a radical, in the gas", "Loss of NMe2 from Hf(NMe2)3Z as a radical, in the gas"], "method": {"program": "The DFT code, in Gaussian basis sets, with all electrons and scalar relativity (X2C).", "structures": "Shapes, conformers and spins were searched with the learned potential OrbMol-v2. The lowest few of each spin were then relaxed in PBE0-D3(BJ), which also gave the harmonic vibrations. That used x2c-TZVPPall on C and H, and the energies' basis on other atoms.", "energies": "Single points on those structures, each with a search for lower electronic states, in x2c-TZVPPall (quadruple zeta from K on) with added diffuse functions, and with no counterpoise correction. Open shells are unrestricted, and so is a singlet where that lowers it. Each species has the spin that is lowest in ωB97M-V, which is the main method. ωB97M(2) is a double hybrid. Its second-order term can fail badly for a partly filled d shell, above all in the first row.", "thermal_terms": "An ideal gas at 1 bar, of rigid rotors with PBE0-D3(BJ)'s unscaled harmonic vibrations. The entropy of modes under about 100 cm⁻¹ is damped by Grimme's formula. Only one conformer counts, so entropies and free energies of floppy molecules are rough. All the methods share these terms, and the spin–orbit shift.", "charges_and_bond_orders": "Intrinsic charges and spin populations come from the DFT code's own form of intrinsic atomic orbitals, and bond orders are Wiberg–Mayer indices in similar orbitals.", "spin_orbit_coupling": "Its shift is that of self-consistent two-component PBE0, in a triple-zeta basis with spin–orbit core potentials on heavy atoms. A light degenerate radical has its first-order lowering instead, and a free F, Cl or Br atom has its hydride's shift plus that lowering (an atom's from the DFT code's built-in PBE atom)."}, "check_against_measurements": "This reaction counts as unchecked, as the check had too few cases like it. On 30 measured transition metals' bond enthalpies (nearly all to F, Cl or methyl, and none of them to Zr or Hf), ωB97M-V is off by a mean of 18 kJ/mol (4.8%), and passes the marks that were set beforehand.", "check_of_the_search": "Of 139 random reactions that were searched again, with 2.5 times the effort and other random starts, 0 of 263 species and 2 of 32 saddles came out over 4 kJ/mol lower. The largest fall in a barrier was 41 kJ/mol (13%). The reaction enthalpies moved by a mean of 0.1 kJ/mol (0.04%). That leaves out 1 whose repeat hadn't ended.", "products_less_reactants": {"enthalpy_at_298_K_kJ_per_mol": {"ωB97M-V": 391.6, "PBE0-D3(BJ)": 368.7, "r²SCAN-D4": 360.5, "ωB97M(2)": 396.4}, "agreement": "The 4 values agree on its sign. They span 36 kJ/mol, or 9% of ωB97M-V's.", "its_parts_kJ_per_mol": {"ωB97M-V electronic energy": 401.8, "spin–orbit shift": 0.1, "PBE0-D3(BJ) zero-point energy": -12.2, "heating to 298 K": 1.8}, "PBE0-D3(BJ)_entropy_at_298_K_J_per_mol_K": 203, "ωB97M-V_Gibbs_energy_at_1_bar_kJ_per_mol": {"298 K": 331, "500 K": 289, "700 K": 249}, "D3(BJ)_dispersion's_part_of_PBE0's_value_kJ_per_mol": 25.4}, "the_broken_bond_in_PBE0-D3(BJ)": {"ligand": "NMe2", "distances_Å": {"Hf–N": 2.059}, "bond_order": 0.88, "relaxed_force_constant_N_per_m": 270, "ligand's_intrinsic_charge_e": -0.38, "ligand's_Bader_charge_e": -0.63, "electronic_energy_to_part_the_unrelaxed_fragments_kJ_per_mol": 405, "their_relaxation_afterwards_kJ_per_mol": {"the rest": -25, "the ligand": -1}}, "ceilings_on_the_rate": {"method": "A rough ceiling, as no path was searched: the equilibrium constant, times the rate at which the two products would rejoin if every collision of hard spheres 5 Å across did so, and at most kT/h. A barrier to rejoining, a change of spin or the need to line up makes the real rate lower, perhaps by powers of ten. It's the forward rate alone, in the high-pressure limit, so a small molecule at a reactor's pressure can be far slower, and a surface far faster. The rates aren't checked against measurements, and an error of 10 kJ/mol changes one 8-fold at 300 °C. The methods share their entropies, whose error can be tenfold too, and isn't in the spread.", "200 °C": {"log10_of_the_rate_per_s": {"ωB97M-V": -22.8, "PBE0-D3(BJ)": -20.2, "r²SCAN-D4": -19.3, "ωB97M(2)": -23.3}, "spread_across_methods_in_powers_of_ten": 4.0, "in_ωB97M-V": {"set_by": "the products' parting", "ΔH_kJ_per_mol": 390, "log10_of_the_prefactor_of_exp(−ΔH/RT)_per_s": 20.3}}, "300 °C": {"log10_of_the_rate_per_s": {"ωB97M-V": -15.3, "PBE0-D3(BJ)": -13.2, "r²SCAN-D4": -12.4, "ωB97M(2)": -15.7}, "spread_across_methods_in_powers_of_ten": 3.3, "in_ωB97M-V": {"set_by": "the products' parting", "ΔH_kJ_per_mol": 389, "log10_of_the_prefactor_of_exp(−ΔH/RT)_per_s": 20.2}}, "400 °C": {"log10_of_the_rate_per_s": {"ωB97M-V": -10.0, "PBE0-D3(BJ)": -8.2, "r²SCAN-D4": -7.6, "ωB97M(2)": -10.4}, "spread_across_methods_in_powers_of_ten": 2.8, "in_ωB97M-V": {"set_by": "the products' parting", "ΔH_kJ_per_mol": 388, "log10_of_the_prefactor_of_exp(−ΔH/RT)_per_s": 20.1}}}, "species": [{"species": "Hf(NMe2)3(Me-amd)", "name": "(N,N'-dimethylacetamidinato)tris(dimethylamido)hafnium", "formula": "C10H27HfN5", "spin": "singlet", "starts_relaxed": {"by the learned potential": 32, "by DFT, until clearly higher": 2}, "in_PBE0-D3(BJ)": {"bonds_to_the_centre": [{"ligand": "NMe2", "count": 2, "distances_Å": {"Hf–N": 2.059}, "bond_order": 0.88, "relaxed_force_constant_N_per_m": 270, "ligand's_intrinsic_charge_e": -0.38}, {"ligand": "NMe2", "count": 1, "distances_Å": {"Hf–N": 2.023}, "bond_order": 1.0, "relaxed_force_constant_N_per_m": 312, "ligand's_intrinsic_charge_e": -0.31}, {"ligand": "Me-amd", "count": 1, "binds": "by 2 of its 2 possible donor atoms", "distances_Å": {"Hf–N": [2.203, 2.302]}, "sum_of_those_bonds'_orders": 0.96, "ligand's_intrinsic_charge_e": -0.34}], "angles_degrees": {"N–Hf–N": [58, 90, 92, 100, 102, 104, 110, 115, 130, 147]}, "centre's_charge_e": {"intrinsic": 1.39, "Bader": 2.5}, "dipole_moment_D": 3.21, "highest_filled_level_eV": -5.26, "orbital_gap_eV": 4.86, "zero_point_energy_kJ_per_mol": 983.0, "entropy_at_298_K_J_per_mol_K": 701, "strongest_harmonic_infrared_bands_[cm⁻¹,km/mol]": [[990, 342], [1615, 352], [2945, 316], [2956, 302], [2995, 319]], "atoms_Å": "Hf 0.000 0.000 0.000; C 1.266 1.129 -2.504; N 1.543 0.738 -1.147; C 2.924 0.938 -0.809; H 1.864 0.555 -3.229; H 1.478 2.195 -2.687; H 0.213 0.963 -2.755; H 3.229 1.993 -0.909; H 3.594 0.355 -1.462; H 3.118 0.631 0.220; C 1.318 0.746 2.571; N 0.929 -0.377 1.757; C 1.307 -1.638 2.336; H 0.837 0.725 3.560; H 2.406 0.776 2.737; H 1.037 1.692 2.093; H 1.003 -2.464 1.690; H 2.395 -1.708 2.484; H 0.838 -1.793 3.318; C 0.755 -2.564 -1.393; N -0.373 -1.766 -0.974; C -1.610 -2.330 -1.440; H 1.696 -2.116 -1.063; H 0.708 -3.583 -0.978; H 0.806 -2.662 -2.488; H -1.790 -3.331 -1.017; H -2.453 -1.694 -1.167; H -1.618 -2.445 -2.535; C -0.857 3.301 -0.413; N -1.072 1.923 -0.079; C -2.235 1.469 0.386; C -3.395 2.371 0.655; N -2.221 0.170 0.582; C -3.320 -0.544 1.169; H 0.175 3.422 -0.740; H -1.503 3.647 -1.229; H -1.014 3.974 0.440; H -3.632 2.951 -0.239; H -3.134 3.086 1.438; H -4.279 1.819 0.965; H -3.546 -0.210 2.188; H -3.061 -1.601 1.226; H -4.242 -0.469 0.579"}}, {"species": "Hf(NMe2)2(Me-amd)", "name": "(N,N'-dimethylacetamidinato)bis(dimethylamido)hafnium", "formula": "C8H21HfN4", "spin": "doublet", "⟨S²⟩_in_ωB97M-V": 0.752, "starts_relaxed": {"by the learned potential": 32, "by DFT, until clearly higher": 1}, "in_PBE0-D3(BJ)": {"bonds_to_the_centre": [{"ligand": "NMe2", "count": 2, "distances_Å": {"Hf–N": 2.028}, "bond_order": 0.96, "relaxed_force_constant_N_per_m": 297, "ligand's_intrinsic_charge_e": -0.34}, {"ligand": "Me-amd", "count": 1, "binds": "by 2 of its 2 possible donor atoms", "distances_Å": {"Hf–N": [2.186, 2.212]}, "sum_of_those_bonds'_orders": 1.13, "ligand's_intrinsic_charge_e": -0.35}], "angles_degrees": {"N–Hf–N": [60, 114, 116, 118, 121]}, "centre's_charge_e": {"intrinsic": 1.04, "Bader": 2.01}, "centre's_intrinsic_spin_population": 0.94, "dipole_moment_D": 2.49, "highest_filled_level_eV": -3.12, "orbital_gap_eV": 2.54, "zero_point_energy_kJ_per_mol": 768.1, "entropy_at_298_K_J_per_mol_K": 625, "strongest_harmonic_infrared_bands_[cm⁻¹,km/mol]": [[985, 184], [1568, 197], [2963, 524], [2997, 366], [3047, 133]], "atoms_Å": "Hf 0.000 0.000 0.000; C 1.475 2.003 1.589; N 0.161 1.720 1.062; C -0.801 2.730 1.407; H 2.187 1.217 1.307; H 1.878 2.952 1.207; H 1.474 2.061 2.687; H -0.894 2.847 2.496; H -1.791 2.473 1.023; H -0.528 3.715 0.998; C -2.377 -1.528 -1.304; N -1.746 -0.275 -0.987; C -2.474 0.856 -1.506; H -1.803 -2.364 -0.894; H -2.464 -1.682 -2.391; H -3.391 -1.595 -0.884; H -3.478 0.937 -1.065; H -1.945 1.792 -1.295; H -2.596 0.799 -2.597; C 0.486 -2.876 1.762; N 0.846 -1.830 0.844; C 1.562 -2.047 -0.257; C 1.975 -3.396 -0.756; N 1.779 -0.925 -0.933; C 2.472 -0.927 -2.192; H -0.117 -2.442 2.560; H -0.110 -3.674 1.302; H 1.366 -3.337 2.224; H 1.761 -4.180 -0.034; H 3.043 -3.402 -0.979; H 1.453 -3.625 -1.689; H 1.984 -1.546 -2.955; H 2.506 0.093 -2.574; H 3.505 -1.280 -2.089"}}, {"species": "NMe2", "name": "dimethylaminyl radical", "formula": "C2H6N", "smiles": "C[N]C", "spin": "doublet", "⟨S²⟩_in_ωB97M-V": 0.754}], "run_times": ["search over shapes, conformers and spins, with the learned potential OrbMol-v2, 3 runs (9 to 43 atoms): 11 to 594 s each on 4 vCPUs (AMD EPYC).", "PBE0-D3(BJ) relaxations and vibrations, in the DFT code, 2 runs (34 to 43 atoms): 1,312 to 1,801 s each on 16 vCPUs (AMD EPYC).", "single points in four functionals, with PBE0's charges and bond orders, in the DFT code, 2 runs (34 to 43 atoms): 442 to 538 s each on 16 vCPUs (AMD EPYC).", "PBE0-D3(BJ) relaxations and vibrations, in the DFT code (9 atoms): 16 s on 4 vCPUs (AMD EPYC).", "single points in four functionals, with PBE0's charges and bond orders, in the DFT code (9 atoms): 31 s on 4 vCPUs (AMD EPYC).", "PBE0 single points without and with spin–orbit coupling, in the DFT code, 2 runs (34 to 43 atoms): 70 to 308 s each on 16 vCPUs (AMD EPYC, Intel Xeon).", "PBE0 single points without and with spin–orbit coupling, in the DFT code (9 atoms): 23 s on 4 vCPUs (AMD EPYC).", "PBE0-D3(BJ) single points of the two unrelaxed fragments, in the DFT code (34 atoms): 42 s on 16 vCPUs (AMD EPYC)."]}